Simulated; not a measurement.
{"formula": "LaPd3S4", "space_group": "Pm-3n", "property": "phonon spectrum", "method": {"name": "harmonic phonons by finite displacements in r²SCAN", "program": "The DFT code for the forces and phonopy 4.13 for the interpolation, with our own scripts for the force constants and sums", "known_error": "In our tests on crystals that r²SCAN makes metals without moments, the entropy at 298 K was typically 2% from the measured one and at worst 13% too low (13 crystals), the highest optical frequency at Γ, without any longitudinal shift, typically 4% and at worst 14% (14), and the zone's boundary wasn't tested."}, "notes": ["The force constants are from frozen waves at 4 distinct wavevectors, on a superlattice that is at least 13 Å across.", "The electrons are smeared by 0.15 eV, which weakens any anomaly that comes from the Fermi surface.", "The sums over the modes are given whether or not the crystal survives to each temperature, and leave out anharmonicity, thermal expansion and the electrons' part.", "The k-points can move a metal's low modes far: in our tests a denser mesh raised one by half in one metal, and made a large imaginary one real in another.", "An instability that the Fermi surface causes between the calculated wavevectors could be missed, as could a weak one to a uniform strain.", "The Debye temperature is that of a Debye spectrum with the same mean frequency, and can lie far from the usual one, which rests on the sound waves.", "The dispersion's lines are in the reciprocal axes of the conventional cell, and run from Γ up to the wave that doubles the primitive cell. A point with * is interpolated, which is least sure for the lowest branches, and can make a real mode imaginary."], "structure": {"cell": {"a": 6.767}, "sites": [["La", "2a", 0, 0, 0], ["Pd", "6c", 0.25, 0, 0.5], ["S", "8e", 0.25, 0.25, 0.25]], "relaxed_in": "r²SCAN", "starting_structure": "a calculated one from the Materials Project"}, "values": {"has_imaginary_modes": false, "highest_frequency_cm-1": 343, "optical_frequencies_at_gamma_cm-1": [54, 73, 73, 74, 74, 74, 94, 94, 94, 108, 108, 108, 121, 121, 121, 129, 129, 129, 164, 164, 164, 216, 253, 253, 253, 260, 260, 263, 263, 263, 290, 290, 290, 299, 299, 299, 308, 308, 308, 317, 321, 321, 321, 343, 343], "frequencies_at_zone_boundary_cm-1": {"X": [48, 48, 67, 67, 75, 75, 80, 80, 94, 94, 97, 97, 100, 100, 113, 113, 116, 116, 128, 128, 135, 135, 171, 171, 235, 235, 260, 260, 262, 262, 274, 274, 279, 279, 296, 296, 300, 300, 303, 303, 307, 307, 309, 309, 325, 325, 329, 329], "M": [53, 57, 59, 70, 70, 70, 74, 82, 82, 91, 94, 96, 96, 116, 116, 118, 121, 124, 139, 139, 143, 145, 145, 163, 239, 239, 258, 258, 260, 261, 275, 285, 285, 292, 293, 293, 296, 296, 298, 298, 309, 309, 310, 314, 320, 320, 322, 325], "R": [76, 76, 76, 76, 76, 76, 94, 94, 94, 94, 94, 94, 101, 101, 101, 101, 134, 134, 134, 134, 134, 134, 157, 157, 262, 262, 262, 262, 262, 262, 278, 278, 299, 299, 299, 299, 299, 299, 305, 305, 305, 305, 306, 306, 306, 306, 306, 306]}, "dispersion_cm-1": {"(ζ, 0, 0)": {"ζ = 0": [0, 0, 0, 54, 73, 73, 74, 74, 74, 94, 94, 94, 108, 108, 108, 121, 121, 121, 129, 129, 129, 164, 164, 164, 216, 253, 253, 253, 260, 260, 263, 263, 263, 290, 290, 290, 299, 299, 299, 308, 308, 308, 317, 321, 321, 321, 343, 343], "ζ = 1/4*": [28, 28, 57, 59, 70, 77, 79, 79, 84, 89, 89, 100, 107, 107, 113, 115, 116, 116, 125, 129, 129, 157, 168, 168, 222, 245, 256, 256, 262, 263, 263, 268, 274, 286, 294, 294, 298, 301, 301, 305, 308, 308, 315, 317, 317, 323, 338, 339], "ζ = 1/2": [48, 48, 67, 67, 75, 75, 80, 80, 94, 94, 97, 97, 100, 100, 113, 113, 116, 116, 128, 128, 135, 135, 171, 171, 235, 235, 260, 260, 262, 262, 274, 274, 279, 279, 296, 296, 300, 300, 303, 303, 307, 307, 309, 309, 325, 325, 329, 329]}, "(ζ, ζ, 0)": {"ζ = 0": [0, 0, 0, 54, 73, 73, 74, 74, 74, 94, 94, 94, 108, 108, 108, 121, 121, 121, 129, 129, 129, 164, 164, 164, 216, 253, 253, 253, 260, 260, 263, 263, 263, 290, 290, 290, 299, 299, 299, 308, 308, 308, 317, 321, 321, 321, 343, 343], "ζ = 1/4*": [38, 39, 62, 67, 73, 77, 78, 82, 86, 90, 98, 100, 101, 106, 107, 110, 116, 121, 122, 130, 137, 157, 163, 168, 227, 245, 252, 257, 262, 262, 267, 274, 281, 290, 291, 296, 297, 300, 302, 303, 305, 308, 313, 315, 316, 321, 333, 335], "ζ = 1/2": [53, 57, 59, 70, 70, 70, 74, 82, 82, 91, 94, 96, 96, 116, 116, 118, 121, 124, 139, 139, 143, 145, 145, 163, 239, 239, 258, 258, 260, 261, 275, 285, 285, 292, 293, 293, 296, 296, 298, 298, 309, 309, 310, 314, 320, 320, 322, 325]}, "(ζ, ζ, ζ)": {"ζ = 0": [0, 0, 0, 54, 73, 73, 74, 74, 74, 94, 94, 94, 108, 108, 108, 121, 121, 121, 129, 129, 129, 164, 164, 164, 216, 253, 253, 253, 260, 260, 263, 263, 263, 290, 290, 290, 299, 299, 299, 308, 308, 308, 317, 321, 321, 321, 343, 343], "ζ = 1/4*": [50, 50, 64, 68, 68, 80, 80, 81, 88, 94, 98, 98, 105, 108, 108, 113, 113, 118, 118, 127, 147, 158, 161, 161, 233, 245, 256, 256, 262, 262, 274, 274, 284, 294, 294, 295, 298, 300, 301, 301, 305, 305, 311, 314, 317, 317, 330, 330], "ζ = 1/2": [76, 76, 76, 76, 76, 76, 94, 94, 94, 94, 94, 94, 101, 101, 101, 101, 134, 134, 134, 134, 134, 134, 157, 157, 262, 262, 262, 262, 262, 262, 278, 278, 299, 299, 299, 299, 299, 299, 305, 305, 305, 305, 306, 306, 306, 306, 306, 306]}}, "density_of_states": {"bin_width_cm-1": 20, "percent_of_modes": [0, 1, 3, 11, 10, 12, 6, 4, 3, 0, 0, 2, 6, 8, 12, 16, 6, 0]}, "mean_frequency_cm-1": 196, "mean_frequency_by_element_cm-1": {"La": 106, "Pd": 128, "S": 270}, "debye_temperature_of_the_mean_frequency_K": 376, "widest_gap_cm-1": 45, "branch_groups": [{"branches": 24, "range_cm-1": [0, 171], "kinetic_energy_percent": {"Pd": 67, "La": 23, "S": 10}}, {"branches": 24, "range_cm-1": [216, 343], "kinetic_energy_percent": {"S": 90}}], "zero_point_energy_meV_per_atom": 36.5, "vibrational_free_energy_meV_per_atom": {"50 K": 36, "100 K": 32, "200 K": 15, "298 K": -13, "600 K": -140, "1000 K": -367}, "vibrational_entropy_J_per_K_mol_atoms": {"50 K": 3.5, "100 K": 10.6, "200 K": 22.7, "298 K": 31.4, "600 K": 48.0, "1000 K": 60.6}, "isochoric_heat_capacity_J_per_K_mol_atoms": {"50 K": 6.8, "100 K": 13.9, "200 K": 20.7, "298 K": 22.8, "600 K": 24.4, "1000 K": 24.7}, "isochoric_specific_heat_at_298_K_J_per_g_K": 0.311, "mean_on_site_force_constant_N_per_m": {"La": 109, "Pd": 133, "S": 145}, "rms_displacement_along_one_axis_at_298_K_Å": {"La": 0.086, "Pd": 0.092, "S": 0.084}, "rms_displacement_along_one_axis_at_0_K_Å": {"La": 0.036, "Pd": 0.04, "S": 0.048}}, "ground_state": {"method": "r²SCAN", "program": "dft", "energy_above_hull_meV_per_atom": 0, "magnetic_order": "none"}, "notes_on_the_results": {"notes": ["The zone's boundary is listed only where a wave doubles the cell. The softest mode there has 68% of its kinetic energy on Pd and 27% on S, and moves the atoms mostly across the wavevector. Pd moves furthest."]}, "run_times": {"this_property": ["r²SCAN single point (16 atoms, 432 k-points): 32 s on 4 vCPUs (AMD EPYC).", "r²SCAN single point, 14 runs: from 60 s (16 atoms, 432 k-points) to 2.9 min (32 atoms, 216 k-points) on 16 vCPUs (AMD EPYC), summing to 29 min.", "phonopy, phonon spectrum and thermal properties from given force constants (16 atoms): 2 s on 4 vCPUs (AMD EPYC).", "phonopy, phonon density of states from given force constants (16 atoms): 2 s on 4 vCPUs (AMD EPYC).", "phonopy, phonon dispersion from given force constants (16 atoms): 2 s on 4 vCPUs (AMD EPYC).", "Together these used 7.8 vCPU-hours."]}}